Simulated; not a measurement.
{"series": "Selective deposition: a layer of phenol on each surface", "what_changes": "the surface", "about": "These values are gathered from the members' own records, and the series may have further members that aren't given here. A pair of members is compared in the methods that have both. The methods disagree on it if two put it in opposite orders, each by more than any stated margin, and it's otherwise too close to tell if one is within that margin. Signs are counted likewise. A percentage is null where the mean size is within the margin. Agreement between methods doesn't show that they're right.", "quantities": [{"quantity": "the energy of adding the first molecule, in eV", "methods_and_checks": [{"for": ["amorphous Al₂O₃ with 7.2 OH per nm²", "amorphous SiO₂ with 4.1 OH per nm²", "amorphous Si₃N₄ with 4.3 NH₂ and 4.3 NH per nm²", "methylated amorphous SiO₂ (a model of SiOCH), with 2.8 Si–CH₃ and 1.4 OH per nm²"], "about": "Plane-wave PAW DFT on slabs in the DFT code, with no zero-point terms. Learned potentials proposed the packings, r²SCAN+rVV10 relaxed them, and any other method is a single point on those. Each energy is that of its own equation, and the full layer is by our own criterion. A lower packing may exist. This method's transition states missed our check against measurements: r²SCAN+rVV10 put 18 of 19, mostly of small molecules on silicon and metals, lower against the gas than experiments do, and was off by 0.38 eV on average (76% of their mean size, or 3.7 decades in a rate at 250 °C), and rev-vdW-DF2 by 0.30 eV (59%). A second check judged r²SCAN+rVV10's mean errors by pass marks that we fixed beforehand. Its measurements are mostly of small molecules, and its desorptions mostly of weakly bound ones, near 200 K. The 55 free-energy barriers to desorption from metals were 22% off, mostly too high, which passes, but is no better than guessing one value for all (rev-vdW-DF2 was 30% off, mostly too low, and misses). Without Au and Ag r²SCAN+rVV10's error is 32%, which would miss. The 31 on bare oxides and graphite were 18% off, which passes (rev-vdW-DF2 was 29% off, and misses). The 20 prefactors of desorption were 1.5 decades off, mostly too high, which only just passes, but is no better than guessing one value for all. The 16 free-energy barriers to a first reaction on metals were 26% off, mostly too low, which misses (rev-vdW-DF2 was 26% off, mostly too low, and misses). The 14 free-energy barriers to a layer's decomposition on metals were 51% off, mostly too high, which misses, and is no better than guessing one value for all (rev-vdW-DF2 was 50% off, and misses). The worst was four times too high, in a perfect layer that left its fragments no free site, and 3 more layers gave no value. The 10 chances that a precursor reacts at a collision were 4.2 decades off, too high in 8, which misses, and is no better than guessing one value for all (rev-vdW-DF2 was 4.0 decades off, too high in 8, and misses). About half of those references are our estimates from the dose that saturates a face, whereas the calculation is for its best site. The 12 chances that H₂ or CH₄ reacts at a collision with a metal were 1.6 decades off, too high in 12, which passes (rev-vdW-DF2 was 1.0 decades off, too high in 10, and passes). The 43 full layers' densities were 27% off, which misses. On metals the outcome was right for 42 of 43 molecules that react on heating, and 18 of 27 that leave whole, which misses. Another 5 of its slowest cases hadn't ended. No rate was checked for a precursor of Mo, Ru or Hf, on a native oxide, or for any precursor on a layer. These are calculated steps on ideal slabs, and no forecast of whether or where a film grows, even where the methods agree. A rule that we built on such steps called 22 of 50 published cases of selective deposition rightly (44%), where always saying “no selectivity” gets 25."}, {"for": ["bare Cu(111)", "bare Mo(110)", "bare Ru(0001)", "bare TiN(100)", "bare W(110)"], "about": "Plane-wave PAW DFT on slabs in the DFT code, with no zero-point terms. Learned potentials proposed the packings, r²SCAN+rVV10 relaxed them, and any other method is a single point on those. Each energy is that of its own equation, and the full layer is by our own criterion. A lower packing may exist. This method's transition states missed our check against measurements: r²SCAN+rVV10 put 18 of 19, mostly of small molecules on silicon and metals, lower against the gas than experiments do, and was off by 0.38 eV on average (76% of their mean size, or 3.7 decades in a rate at 250 °C), and rev-vdW-DF2 by 0.30 eV (59%). A second check judged r²SCAN+rVV10's mean errors by pass marks that we fixed beforehand. Its measurements are mostly of small molecules, and its desorptions mostly of weakly bound ones, near 200 K. The 55 free-energy barriers to desorption from metals were 22% off, mostly too high, which passes, but is no better than guessing one value for all (rev-vdW-DF2 was 30% off, mostly too low, and misses). Without Au and Ag r²SCAN+rVV10's error is 32%, which would miss. The 31 on bare oxides and graphite were 18% off, which passes (rev-vdW-DF2 was 29% off, and misses). The 20 prefactors of desorption were 1.5 decades off, mostly too high, which only just passes, but is no better than guessing one value for all. The 16 free-energy barriers to a first reaction on metals were 26% off, mostly too low, which misses (rev-vdW-DF2 was 26% off, mostly too low, and misses). The 14 free-energy barriers to a layer's decomposition on metals were 51% off, mostly too high, which misses, and is no better than guessing one value for all (rev-vdW-DF2 was 50% off, and misses). The worst was four times too high, in a perfect layer that left its fragments no free site, and 3 more layers gave no value. The 10 chances that a precursor reacts at a collision were 4.2 decades off, too high in 8, which misses, and is no better than guessing one value for all (rev-vdW-DF2 was 4.0 decades off, too high in 8, and misses). About half of those references are our estimates from the dose that saturates a face, whereas the calculation is for its best site. The 12 chances that H₂ or CH₄ reacts at a collision with a metal were 1.6 decades off, too high in 12, which passes (rev-vdW-DF2 was 1.0 decades off, too high in 10, and passes). The 43 full layers' densities were 27% off, which misses. On metals the outcome was right for 42 of 43 molecules that react on heating, and 18 of 27 that leave whole, which misses. Another 5 of its slowest cases hadn't ended. No rate was checked for a precursor of Mo, Ru or Hf, on a native oxide, or for any precursor on a layer. The agreement is also counted without RPBE, for lack of a dispersion term. These are calculated steps on ideal slabs, and no forecast of whether or where a film grows, even where the methods agree. A rule that we built on such steps called 22 of 50 published cases of selective deposition rightly (44%), where always saying “no selectivity” gets 25."}], "members": [{"member": "amorphous Al₂O₃ with 7.2 OH per nm²", "note": "phenol + OH* → C₆H₅O* + H₂O, up to 3.6 per nm².", "r²SCAN+rVV10": -0.56, "rev-vdW-DF2": -0.46, "optB88-vdW": -0.63, "HSE06-D3(BJ)": -0.72, "ωB97M-V": -0.66}, {"member": "amorphous SiO₂ with 4.1 OH per nm²", "note": "phenol + OH* → C₆H₅O* + H₂O, up to 4.1 per nm². Its own record lists a doubt.", "r²SCAN+rVV10": -0.29, "rev-vdW-DF2": -0.28, "optB88-vdW": -0.41, "HSE06-D3(BJ)": -0.39, "ωB97M-V": -0.36}, {"member": "amorphous Si₃N₄ with 4.3 NH₂ and 4.3 NH per nm²", "note": "phenol → C₆H₅O* + H*, up to 1.7 per nm². Each opens a bond of the face's. Its own record lists a doubt.", "r²SCAN+rVV10": -1.89, "rev-vdW-DF2": -1.61, "optB88-vdW": -1.81, "HSE06-D3(BJ)": -1.89, "ωB97M-V": -1.92}, {"member": "bare Cu(111)", "note": "phenol → C₆H₅O* + ½ H₂ (scission of its O–H bond), up to 4.7 per nm².", "r²SCAN+rVV10": -0.79, "rev-vdW-DF2": -0.28, "optB88-vdW": -0.31, "RPBE": 1.32}, {"member": "bare Mo(110)", "note": "phenol → C₆H₅O* + ½ H₂ (scission of its O–H bond), up to 2.6 per nm². Its own record lists a doubt.", "r²SCAN+rVV10": -3.28, "rev-vdW-DF2": -3.04, "optB88-vdW": -2.85, "RPBE": -1.13}, {"member": "bare Ru(0001)", "note": "phenol → C₆H₅O* + ½ H₂ (scission of its O–H bond), up to 2.5 per nm².", "r²SCAN+rVV10": -3.11, "rev-vdW-DF2": -2.7, "optB88-vdW": -2.52, "RPBE": -0.82}, {"member": "bare TiN(100)", "note": "phenol → C₆H₅O* + ½ H₂ (scission of its O–H bond at the face's N), up to 5.6 per nm². Its own record lists a doubt.", "r²SCAN+rVV10": -1.96, "rev-vdW-DF2": -1.63, "optB88-vdW": -1.84, "RPBE": -0.35}, {"member": "bare W(110)", "note": "phenol → C₆H₅O* + ½ H₂ (scission of its O–H bond), up to 2.7 per nm².", "r²SCAN+rVV10": -3.42, "rev-vdW-DF2": -3.08, "optB88-vdW": -2.92, "RPBE": -1.38}, {"member": "methylated amorphous SiO₂ (a model of SiOCH), with 2.8 Si–CH₃ and 1.4 OH per nm²", "note": "phenol → C₆H₅O* + H*, up to 3.4 per nm². Each opens a bond of the face's. Its own record lists a doubt.", "r²SCAN+rVV10": -1.46, "rev-vdW-DF2": -1.36, "optB88-vdW": -1.57, "HSE06-D3(BJ)": -1.5, "ωB97M-V": -1.49}], "agreement": {"margin": 0.03, "all methods but RPBE": {"on_each_member's_sign": {"agree": 9, "disagree": 0}, "on_each_pair's_order": {"agree": 33, "disagree": 2, "too_close_to_tell": 1}}, "all methods": {"on_each_member's_sign": {"agree": 8, "disagree": 1}, "on_each_pair's_order": {"agree": 33, "disagree": 2, "too_close_to_tell": 1}}, "rev-vdW-DF2 against r²SCAN+rVV10": {"on_each_member's_sign": {"agree": 9, "disagree": 0}, "on_each_pair's_order": {"agree": 33, "disagree": 1, "too_close_to_tell": 2}, "mean_difference": 0.258, "mean_absolute_difference_as_percent_of_the_mean_size": 13.8, "mean_absolute_difference_in_changes_between_members_as_percent_of_their_mean_size": 13.6}, "optB88-vdW against r²SCAN+rVV10": {"on_each_member's_sign": {"agree": 9, "disagree": 0}, "on_each_pair's_order": {"agree": 33, "disagree": 2, "too_close_to_tell": 1}, "mean_difference": 0.211, "mean_absolute_difference_as_percent_of_the_mean_size": 14.9, "mean_absolute_difference_in_changes_between_members_as_percent_of_their_mean_size": 23.7}, "HSE06-D3(BJ) against r²SCAN+rVV10": {"on_each_member's_sign": {"agree": 4, "disagree": 0}, "on_each_pair's_order": {"agree": 6, "disagree": 0}, "mean_difference": -0.075, "mean_absolute_difference_as_percent_of_the_mean_size": 7.1, "mean_absolute_difference_in_changes_between_members_as_percent_of_their_mean_size": 9.5}, "ωB97M-V against r²SCAN+rVV10": {"on_each_member's_sign": {"agree": 4, "disagree": 0}, "on_each_pair's_order": {"agree": 6, "disagree": 0}, "mean_difference": -0.0575, "mean_absolute_difference_as_percent_of_the_mean_size": 5.5, "mean_absolute_difference_in_changes_between_members_as_percent_of_their_mean_size": 4.4}, "RPBE against r²SCAN+rVV10": {"on_each_member's_sign": {"agree": 4, "disagree": 1}, "on_each_pair's_order": {"agree": 10, "disagree": 0}, "mean_difference": 2.04, "mean_absolute_difference_as_percent_of_the_mean_size": 81.2, "mean_absolute_difference_in_changes_between_members_as_percent_of_their_mean_size": 22.3}}}, {"quantity": "the mean energy of adding a molecule, up to the full layer, in eV", "methods_and_checks": [{"for": ["amorphous Al₂O₃ with 7.2 OH per nm²", "amorphous SiO₂ with 4.1 OH per nm²", "amorphous Si₃N₄ with 4.3 NH₂ and 4.3 NH per nm²", "methylated amorphous SiO₂ (a model of SiOCH), with 2.8 Si–CH₃ and 1.4 OH per nm²"], "about": "Plane-wave PAW DFT on slabs in the DFT code, with no zero-point terms. Learned potentials proposed the packings, r²SCAN+rVV10 relaxed them, and any other method is a single point on those. Each energy is that of its own equation, and the full layer is by our own criterion. A lower packing may exist. This method's transition states missed our check against measurements: r²SCAN+rVV10 put 18 of 19, mostly of small molecules on silicon and metals, lower against the gas than experiments do, and was off by 0.38 eV on average (76% of their mean size, or 3.7 decades in a rate at 250 °C), and rev-vdW-DF2 by 0.30 eV (59%). A second check judged r²SCAN+rVV10's mean errors by pass marks that we fixed beforehand. Its measurements are mostly of small molecules, and its desorptions mostly of weakly bound ones, near 200 K. The 55 free-energy barriers to desorption from metals were 22% off, mostly too high, which passes, but is no better than guessing one value for all (rev-vdW-DF2 was 30% off, mostly too low, and misses). Without Au and Ag r²SCAN+rVV10's error is 32%, which would miss. The 31 on bare oxides and graphite were 18% off, which passes (rev-vdW-DF2 was 29% off, and misses). The 20 prefactors of desorption were 1.5 decades off, mostly too high, which only just passes, but is no better than guessing one value for all. The 16 free-energy barriers to a first reaction on metals were 26% off, mostly too low, which misses (rev-vdW-DF2 was 26% off, mostly too low, and misses). The 14 free-energy barriers to a layer's decomposition on metals were 51% off, mostly too high, which misses, and is no better than guessing one value for all (rev-vdW-DF2 was 50% off, and misses). The worst was four times too high, in a perfect layer that left its fragments no free site, and 3 more layers gave no value. The 10 chances that a precursor reacts at a collision were 4.2 decades off, too high in 8, which misses, and is no better than guessing one value for all (rev-vdW-DF2 was 4.0 decades off, too high in 8, and misses). About half of those references are our estimates from the dose that saturates a face, whereas the calculation is for its best site. The 12 chances that H₂ or CH₄ reacts at a collision with a metal were 1.6 decades off, too high in 12, which passes (rev-vdW-DF2 was 1.0 decades off, too high in 10, and passes). The 43 full layers' densities were 27% off, which misses. On metals the outcome was right for 42 of 43 molecules that react on heating, and 18 of 27 that leave whole, which misses. Another 5 of its slowest cases hadn't ended. No rate was checked for a precursor of Mo, Ru or Hf, on a native oxide, or for any precursor on a layer. These are calculated steps on ideal slabs, and no forecast of whether or where a film grows, even where the methods agree. A rule that we built on such steps called 22 of 50 published cases of selective deposition rightly (44%), where always saying “no selectivity” gets 25."}, {"for": ["bare Cu(111)", "bare Mo(110)", "bare Ru(0001)", "bare TiN(100)", "bare W(110)"], "about": "Plane-wave PAW DFT on slabs in the DFT code, with no zero-point terms. Learned potentials proposed the packings, r²SCAN+rVV10 relaxed them, and any other method is a single point on those. Each energy is that of its own equation, and the full layer is by our own criterion. A lower packing may exist. This method's transition states missed our check against measurements: r²SCAN+rVV10 put 18 of 19, mostly of small molecules on silicon and metals, lower against the gas than experiments do, and was off by 0.38 eV on average (76% of their mean size, or 3.7 decades in a rate at 250 °C), and rev-vdW-DF2 by 0.30 eV (59%). A second check judged r²SCAN+rVV10's mean errors by pass marks that we fixed beforehand. Its measurements are mostly of small molecules, and its desorptions mostly of weakly bound ones, near 200 K. The 55 free-energy barriers to desorption from metals were 22% off, mostly too high, which passes, but is no better than guessing one value for all (rev-vdW-DF2 was 30% off, mostly too low, and misses). Without Au and Ag r²SCAN+rVV10's error is 32%, which would miss. The 31 on bare oxides and graphite were 18% off, which passes (rev-vdW-DF2 was 29% off, and misses). The 20 prefactors of desorption were 1.5 decades off, mostly too high, which only just passes, but is no better than guessing one value for all. The 16 free-energy barriers to a first reaction on metals were 26% off, mostly too low, which misses (rev-vdW-DF2 was 26% off, mostly too low, and misses). The 14 free-energy barriers to a layer's decomposition on metals were 51% off, mostly too high, which misses, and is no better than guessing one value for all (rev-vdW-DF2 was 50% off, and misses). The worst was four times too high, in a perfect layer that left its fragments no free site, and 3 more layers gave no value. The 10 chances that a precursor reacts at a collision were 4.2 decades off, too high in 8, which misses, and is no better than guessing one value for all (rev-vdW-DF2 was 4.0 decades off, too high in 8, and misses). About half of those references are our estimates from the dose that saturates a face, whereas the calculation is for its best site. The 12 chances that H₂ or CH₄ reacts at a collision with a metal were 1.6 decades off, too high in 12, which passes (rev-vdW-DF2 was 1.0 decades off, too high in 10, and passes). The 43 full layers' densities were 27% off, which misses. On metals the outcome was right for 42 of 43 molecules that react on heating, and 18 of 27 that leave whole, which misses. Another 5 of its slowest cases hadn't ended. No rate was checked for a precursor of Mo, Ru or Hf, on a native oxide, or for any precursor on a layer. The agreement is also counted without RPBE, for lack of a dispersion term. These are calculated steps on ideal slabs, and no forecast of whether or where a film grows, even where the methods agree. A rule that we built on such steps called 22 of 50 published cases of selective deposition rightly (44%), where always saying “no selectivity” gets 25."}], "members": [{"member": "amorphous Al₂O₃ with 7.2 OH per nm²", "note": "phenol + OH* → C₆H₅O* + H₂O, up to 3.6 per nm².", "r²SCAN+rVV10": -0.4, "rev-vdW-DF2": -0.35, "optB88-vdW": -0.51, "HSE06-D3(BJ)": -0.52, "ωB97M-V": -0.5}, {"member": "amorphous SiO₂ with 4.1 OH per nm²", "note": "phenol + OH* → C₆H₅O* + H₂O, up to 4.1 per nm². Its own record lists a doubt.", "r²SCAN+rVV10": -0.08, "rev-vdW-DF2": -0.07, "optB88-vdW": -0.25, "HSE06-D3(BJ)": -0.17, "ωB97M-V": -0.21}, {"member": "amorphous Si₃N₄ with 4.3 NH₂ and 4.3 NH per nm²", "note": "phenol → C₆H₅O* + H*, up to 1.7 per nm². Each opens a bond of the face's. Its own record lists a doubt.", "r²SCAN+rVV10": -1.85, "rev-vdW-DF2": -1.63, "optB88-vdW": -1.85, "HSE06-D3(BJ)": -1.85, "ωB97M-V": -1.9}, {"member": "bare Cu(111)", "note": "phenol → C₆H₅O* + ½ H₂ (scission of its O–H bond), up to 4.7 per nm².", "r²SCAN+rVV10": -0.72, "rev-vdW-DF2": -0.41, "optB88-vdW": -0.62, "RPBE": 0.9}, {"member": "bare Mo(110)", "note": "phenol → C₆H₅O* + ½ H₂ (scission of its O–H bond), up to 2.6 per nm². Its own record lists a doubt.", "r²SCAN+rVV10": -3.37, "rev-vdW-DF2": -3.1, "optB88-vdW": -2.97, "RPBE": -1.11}, {"member": "bare Ru(0001)", "note": "phenol → C₆H₅O* + ½ H₂ (scission of its O–H bond), up to 2.5 per nm².", "r²SCAN+rVV10": -2.84, "rev-vdW-DF2": -2.45, "optB88-vdW": -2.28, "RPBE": -0.34}, {"member": "bare TiN(100)", "note": "phenol → C₆H₅O* + ½ H₂ (scission of its O–H bond at the face's N), up to 5.6 per nm². Its own record lists a doubt.", "r²SCAN+rVV10": -1.62, "rev-vdW-DF2": -1.36, "optB88-vdW": -1.65, "RPBE": 0.02}, {"member": "bare W(110)", "note": "phenol → C₆H₅O* + ½ H₂ (scission of its O–H bond), up to 2.7 per nm².", "r²SCAN+rVV10": -3.07, "rev-vdW-DF2": -2.75, "optB88-vdW": -2.65, "RPBE": -0.96}, {"member": "methylated amorphous SiO₂ (a model of SiOCH), with 2.8 Si–CH₃ and 1.4 OH per nm²", "note": "phenol → C₆H₅O* + H*, up to 3.4 per nm². Each opens a bond of the face's. Its own record lists a doubt.", "r²SCAN+rVV10": -0.84, "rev-vdW-DF2": -0.77, "optB88-vdW": -0.98, "HSE06-D3(BJ)": -0.86, "ωB97M-V": -0.89}], "agreement": {"margin": 0.03, "all methods but RPBE": {"on_each_member's_sign": {"agree": 9, "disagree": 0}, "on_each_pair's_order": {"agree": 36, "disagree": 0}}, "all methods": {"on_each_member's_sign": {"agree": 7, "disagree": 1, "too_close_to_tell": 1}, "on_each_pair's_order": {"agree": 36, "disagree": 0}}, "rev-vdW-DF2 against r²SCAN+rVV10": {"on_each_member's_sign": {"agree": 9, "disagree": 0}, "on_each_pair's_order": {"agree": 36, "disagree": 0}, "mean_difference": 0.211, "mean_absolute_difference_as_percent_of_the_mean_size": 12.8, "mean_absolute_difference_in_changes_between_members_as_percent_of_their_mean_size": 10.8}, "optB88-vdW against r²SCAN+rVV10": {"on_each_member's_sign": {"agree": 9, "disagree": 0}, "on_each_pair's_order": {"agree": 36, "disagree": 0}, "mean_difference": 0.114, "mean_absolute_difference_as_percent_of_the_mean_size": 13.0, "mean_absolute_difference_in_changes_between_members_as_percent_of_their_mean_size": 21.8}, "HSE06-D3(BJ) against r²SCAN+rVV10": {"on_each_member's_sign": {"agree": 4, "disagree": 0}, "on_each_pair's_order": {"agree": 6, "disagree": 0}, "mean_difference": -0.0575, "mean_absolute_difference_as_percent_of_the_mean_size": 7.3, "mean_absolute_difference_in_changes_between_members_as_percent_of_their_mean_size": 7.5}, "ωB97M-V against r²SCAN+rVV10": {"on_each_member's_sign": {"agree": 4, "disagree": 0}, "on_each_pair's_order": {"agree": 6, "disagree": 0}, "mean_difference": -0.0825, "mean_absolute_difference_as_percent_of_the_mean_size": 10.4, "mean_absolute_difference_in_changes_between_members_as_percent_of_their_mean_size": 5.0}, "RPBE against r²SCAN+rVV10": {"on_each_member's_sign": {"agree": 3, "disagree": 1, "too_close_to_tell": 1}, "on_each_pair's_order": {"agree": 10, "disagree": 0}, "mean_difference": 2.03, "mean_absolute_difference_as_percent_of_the_mean_size": 87.2, "mean_absolute_difference_in_changes_between_members_as_percent_of_their_mean_size": 35.3}}}]}